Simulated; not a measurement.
{"formula": "InAl3P4", "space_group": "P-43m", "property": "point defect", "of": {"defect": "Al vacancy"}, "method": {"name": "HSE06 supercell at one k-point, with the atoms relaxed from where r²SCAN left them after a search in PBEsol, and corrected for its size, with r²SCAN's changes of energy in a larger supercell of 96 atoms", "program": "VASP 6.6.1, with our DFT code for the band gap and the permittivities, and pydefect 0.10.1 for the correction", "known_error": "This sort of defect wasn't checked systematically, but donors' levels deeper than 0.1 eV were 0.3 eV from measured ones on average, and anion vacancies' 0.5 eV; those tests had no larger supercell and no relaxation in the hybrid."}, "notes": ["At a charge of −1 or above, the vacancy's holes can bond the anions around it in many ways. So further starting structures brought those anions together, or moved one towards the empty site. The most promising new structures, if any, were also relaxed in r²SCAN, and count where it finds them clearly lower. A still lower one isn't ruled out.", "The remaining notes are on the crystal's structure and ground state.", "The gap in r²SCAN is typically 20 to 30% too narrow, by our tests."], "caution": "Some of these results are doubtful; see the notes after them.", "structure": {"cell": {"a": 5.58}, "sites": [["In", "1a", 0, 0, 0], ["Al", "3c", 0, 0.5, 0.5], ["P", "4e", 0.261, 0.261, 0.261]], "relaxed_in": "r²SCAN", "starting_structure": "an ordered model of a disordered alloy, made by putting other elements into a structure from the Materials Project or the Crystallography Open Database and relaxing it with the learned potential PET-OMat"}, "values": {"host_band_gap_eV": 2.41, "stable_charges": [3, 1, -2, -3], "transition_levels": [{"charges": "+3/+1", "above_valence_band_eV": 0.64, "below_conduction_band_eV": 1.76}, {"charges": "+1/-2", "above_valence_band_eV": 1.35, "below_conduction_band_eV": 1.06}, {"charges": "-2/-3", "above_valence_band_eV": 1.61, "below_conduction_band_eV": 0.8}]}, "ground_state": {"method": "r²SCAN", "program": "our DFT code", "energy_above_hull_meV_per_atom": 12, "magnetic_order": "none"}, "notes_on_the_results": {"notes": ["Charges from +3 to −3 were calculated, in a supercell of 48 atoms whose images lie 9.7 Å apart. There, at one mean-value k-point, away from Γ, VASP relaxed 32 defect structures with PBEsol, and then, with r²SCAN, the best at each charge that the defect held. A relaxation stops, often at its first step in the second functional, once it is predicted to gain under 4 meV more in the first or 8 meV in the second, and that gain is counted. One that runs out of steps may have up to 50 meV left. The size correction (after Kumagai and Oba) uses a static permittivity of 10.2.", "VASP then relaxed the perfect cell and seven of the defect's structures in HSE06, on the same lattice. The perfect cell's atoms moved by up to 0.01 Å, which gained 0.00 eV, and the defect's structures were given the same moves beforehand. The valence-band top is the perfect cell's highest level, moved by r²SCAN's step from its k-point to the true top, and the gap of 2.4 eV is HSE06's by our DFT code.", "With r²SCAN, VASP also relaxed the states that are stable or nearly so in a larger supercell, of 96 atoms whose images lie 13.7 Å apart, and corrected them likewise. That changed their energies by −0.02 eV at +3, +0.03 eV at +2, +0.05 eV at +1, +0.01 eV at 0, +0.02 eV at −1, −0.05 eV at −2 and −0.04 eV at −3. HSE06 wasn't run in that cell, and its energies at those charges are given the same changes.", "As the Fermi level rises through the gap, the defect's charge goes from +3 to +1, then −2, then −3. (+3/+1) lies 0.64 eV above the valence-band top and 1.76 eV below the conduction-band bottom. It takes more than one electron at once (negative U), and there the charge +2 lies 0.18 eV higher. (+1/−2) lies 1.35 eV above the valence-band top and 1.06 eV below the conduction-band bottom. It takes more than one electron at once (negative U), and there the charge 0 lies 0.27 eV higher and −1 lies 0.10 eV higher. (−2/−3) lies 1.61 eV above the valence-band top and 0.80 eV below the conduction-band bottom.", "Counting from the valence-band top, the study from r²SCAN's energies, in the same gap, has (+3/+1) at 0.58 eV; (+1/−1) at 1.23 eV; (−1/−2) at 1.35 eV; (−2/−3) at 1.69 eV.", "At a charge of −3, its 4 nearest P (at first 2.38 Å away) move about 0.1 Å inwards. At a charge of −2, with one unpaired electron and 75% of the atoms' spin on two P, its 4 nearest P (at first 2.38 Å away) move about 0.1 Å inwards. At a charge of +1, one P atom nearby moves 2.4 Å, into the empty site, and then has 3 P at 2.24 to 2.28 Å. At a charge of +3, one P atom nearby moves 2.4 Å, into the empty site, and then has 3 P at 2.24 to 2.28 Å.", "The defect's own relaxation in HSE06 gained 0.02 eV at +3, 0.02 eV at +2, 0.02 eV at +1, 0.02 eV at 0, 0.01 eV at −1, 0.07 eV at −2 and 0.01 eV at −3.", "The following capture's numbers are only for information, and aren't settled, since one of its two states isn't counted as stable. At a charge of −2 the defect can capture a hole from the valence-band top, which frees 1.25 eV. The atoms then move, by 2.3 amu^½ Å in mass-weighted distance, and give 0.23 eV to phonons, so the emission peaks at 1.02 eV. Of that relaxation, 0.05 eV is the correction for the cell's size, mostly for the ions' polarisation beyond it. The motion and its forces are only those within the cell. By the forces that set off that motion, the phonons' mean energy is 34 meV, and so the Huang–Rhys factor is 6.6. That makes the band 0.21 eV wide at half its height in the cold, and 0.27 eV at 300 K. The two states' parabolas cross 1.2 eV up, which is the classical barrier to capture without light. Any error in HSE06's gap passes into these energies. This capture is at the level (−1/−2), 1.25 eV above the valence-band top and 1.16 eV below the conduction-band bottom. That isn't among the levels above, since the state at a charge of −1 misses being stable by 0.10 eV where it comes nearest. In that state, with two unpaired electrons and 76% of the atoms' spin on four P, its 4 nearest P (at first 2.38 Å away) move about 0.05 Å inwards.", "Each charge's spin was chosen at a k-point that splits degenerate levels, and in PBEsol unless another came close there, so a higher one may be the true one. At a charge of +1 and +3 it has in effect become P on Al's site beside a vacancy of P. No barrier to that change was calculated, so a plain vacancy may persist, with other levels. Only the nearest neighbours are listed, so longer bonds may be left out.", "HSE06 often makes so wide a gap too narrow, by a few tenths of an eV or, in the widest, by over 2 eV, so levels may lie further from one edge or both than is given, and one just inside the true gap may be missed."]}, "run_times": {"this_property": ["Our DFT code, r²SCAN single point (8 atoms, 54 k-points): 6 s on 4 vCPUs (AMD EPYC).", "Our DFT code, HSE06 single point (8 atoms, 54 k-points): 10 s on 16 vCPUs (AMD EPYC).", "Our DFT code, r²SCAN single point with band energies (8 atoms, 108 k-points, bands at 4 k-points): 5 s on 4 vCPUs (AMD EPYC).", "Our DFT code, r²SCAN DFPT Γ-point phonons, permittivity and Born charges with their ground state (8 atoms, 5×5×5 k-mesh, further k-points of its own for the field's response): 13 s on 16 vCPUs (AMD EPYC).", "pydefect, finite-size charge corrections, 51 runs: 2 to 3 s each on 4 vCPUs, summing to 2.0 min.", "Its runs, timed or not, include those on the perfect crystal, and the semilocal search for the defect's structures."]}}